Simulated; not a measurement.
{"formula": "V12Co", "space_group": "R-3m", "property": "magnetocrystalline anisotropy and orbital moments", "method": {"name": "r²SCAN with spin–orbit coupling, in the projected form, by second variation, summed by tetrahedra", "program": "dft", "known_error": "On 20 ferromagnetic metals in our tests, given their measured structures and orders, it had the measured easy direction for 16 and the anisotropy constant within a factor of two for 10, but another order can reverse its sign. r²SCAN has no unique form for spins that can tilt. On 60 random magnets with small cells, in the DFT code but with smearing, older PAW data and coarser k-meshes, the spin–orbit part in its multicollinear form, which we trust less, differed from the projected form's by a median of 21%, and had the other sign for 6. In the projected form, second variation came within 10% of self-consistent runs for 56 of the 58 of those that had both."}, "notes": ["The anisotropy is for 0 K, and includes the dipolar energy. We haven't tested the orbital moments against measurements.", "The remaining notes are on the crystal's structure and ground state.", "r²SCAN can give a metal moments that are too large, or that the real one lacks, and can choose the wrong order."], "values": {"anisotropy_constant_MJ_per_m3": -0.28, "anisotropy_energy_meV_per_magnetic_atom": -0.062, "easy_plane_at_right_angles_to": "c", "direction_is_clear_of_the_k_point_error": true, "orbital_moments_μB": {"spins along c": {"V1": -0.02, "V2": -0.007, "V3": -0.012, "V4": -0.001, "Co": 0.033}, "spins along a": {"V1": -0.017, "V2": -0.009, "V3": -0.015, "V4": -0.003, "Co": 0.024}}}, "structure": {"cell": {"a": 4.809, "c": 26.233}, "sites": [["V", "6c", 0, 0, 0.1673], ["V", "6c", 0, 0, 0.3505], ["V", "6c", 0, 0, 0.4564], ["V", "18h", 0.165, 0.835, 0.7417], ["Co", "3a", 0, 0, 0]], "relaxed_in": "r²SCAN", "starting_structure": "a calculated one from the Open Quantum Materials Database"}, "ground_state": {"method": "r²SCAN", "program": "dft", "energy_above_hull_meV_per_atom": null, "magnetic_order": "ferrimagnetic"}, "notes_on_the_results": {"notes": ["In the calculated order, spins are parallel out to 2.78 Å, and opposed in all of the V1–V3 pairs at 3.00 Å and in all of the Co–V3 pairs at 4.26 Å. That leaves out the V atoms with smaller moments. An element's sites are numbered as they come in the structure. The real crystal's pattern can be another.", "Spin–orbit coupling is added to the collinear state by second variation. In r²SCAN the spin moments within atomic spheres are V1 1.17, V2 0.39, V3 −0.97, V4 −0.16, Co 0.78 μB. The magnetic atoms are taken to be those of V1, V3 and Co.", "The spins lie in the plane at right angles to c. Along c they cost 0.062 meV per magnetic atom more, so K = −0.285 MJ/m³, to within about 0.009 from the k-points and how they are summed.", "In meV per magnetic atom, the energy along a less that along c is made of −0.063 from spin–orbit coupling in second variation with smearing, +0.002 from removing the smearing and +0.000 from the dipolar fields between the atoms (without a sample's shape). Half the change in each element's spin–orbit energy is V −0.017, Co −0.047. That splits what two elements cause together equally between them, and would add up to the first part if second order were exact.", "Orbital moments are means over a site's atoms, projected on orthogonalised (Löwdin) atomic orbitals, in second variation, and positive where parallel to the atom's spin.", "The dipolar part is summed over the spin density of the run without spin–orbit coupling. It leaves out each atom's field on itself, taking an atom to be all the points that lie nearest to it. With touching spheres as the atoms, it would be −0.001 meV per magnetic atom, in place of +0.000.", "In its projected form, r²SCAN sees the spin density only along the direction that is being tested, so a tilt of the spins away from that direction has no exchange field.", "The finest k-mesh has 2,048 points. The directions' energies are summed on it by tetrahedra, which have no smearing but converge more slowly with the k-mesh. The density, the spin and orbital moments and the elements' shares have a Gaussian smearing of 0.1 eV. The PAW data and the cutoff, of 561 eV, are the defaults of the DFT code.", "The remaining notes are on the crystal's structure and ground state.", "The energy above the hull isn't given."]}, "run_times": {"this_property": ["r²SCAN single point (13 atoms, 256 k-points, spin-polarised): 50 s on 4 vCPUs (Intel Xeon).", "NumPy and SciPy, dipolar sum over the spin density: 10 s on 4 vCPUs (Intel Xeon).", "r²SCAN single point with force-theorem magnetic anisotropy, continued from the converged state (13 atoms, 256 k-points, 2,048-point k-mesh for the non-self-consistent bands, spin-polarised): 4.4 min on 4 vCPUs (Intel Xeon).", "Together these used 21 vCPU-minutes."]}}